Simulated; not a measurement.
{"formula": "CaF2", "space_group": "Fm-3m", "property": "relaxed structure and ground state", "method": {"name": "RPBE", "program": "dft", "in_general": "The crystal is relaxed with density functional theory in a plane-wave PAW code, using RPBE, a GGA functional, with spin. DFT starts from a learned potential's guess (PET-MAD or PET-OMat) where that lies near the starting structure, and from the starting structure too where the guess goes far. A few collinear magnetic orders are tried wherever a moment survives, and the relaxation keeps the starting symmetry unless such an order lowers it. All this is at 0 K, for perfectly ordered crystals, without zero-point energy, spin–orbit coupling, a Hubbard U or long-range dispersion forces."}, "values": {"volume_Å3_per_atom": 14.72, "density_g_per_cm3": 2.94, "formation_energy_eV_per_atom": -3.788, "band_gap_eV": 7.16, "least_direct_gap_eV": 7.4, "magnetic_order": "none"}, "structure": {"cell": {"a": 5.611}, "sites": [["Ca", "4a", 0, 0, 0], ["F", "8c", 0.25, 0.25, 0.25]], "relaxed_in": "RPBE", "starting_structure": "a measured one from the Crystallography Open Database", "before_relaxation": {"space_group": "Fm-3m", "cell": {"a": 5.463}, "sites": [["Ca", "4a", 0, 0, 0], ["F", "8c", 0.25, 0.25, 0.25]]}}, "measured": ["Measured at 298 K: a = 5.463 Å (Schreyer et al., Journal of Applied Crystallography, 2014; COD 2300449). The relaxed volume is 8.3% larger."], "notes_on_the_results": {"notes": ["Relaxed CaF₂: space group Fm-3m, 3 atoms in the primitive cell, 14.72 Å³ per atom, 2.94 g/cm³", "Neighbours: Ca has 8 F at 2.43 Å [CaF₈ cube]. F has 4 Ca at 2.43 Å. The shortest Ca–Ca distance is 3.97 Å.", "Formation energy: −3.788 eV per atom, from fcc Ca (space group Fm-3m) and F₂ molecules.", "Magnetism: no moments survive from a start with parallel spins.", "Band gap (RPBE): 7.16 eV, indirect, from X to Γ. The least direct gap is 7.40 eV, at Γ."]}, "run_times": {"this_calculation": ["RPBE single point, 2 runs (3 atoms): 1 s (1,024 k-points) and 2 s (6×6×6 k-mesh, spin-polarised) on 4 vCPUs (Intel Xeon).", "RPBE relaxation (3 atoms, 6×6×6 k-mesh, 5 steps): 4 s on 4 vCPUs (Intel Xeon).", "RPBE single point with band energies, 2 runs (3 atoms, 6×6×6 k-mesh): 1 s (bands at 12 k-points) and 5 s (bands at 68 k-points) on 4 vCPUs (Intel Xeon).", "Together these used 52 vCPU-seconds."]}}